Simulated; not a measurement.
{"formula": "Ti3Mo2Si3", "space_group": "Amm2", "property": "plasma frequency and Fermi velocity", "method": {"name": "r²SCAN", "program": "The DFT code and BoltzTraP2 26.3.1", "known_error": "In our tests on 28 metals, its plasma frequencies missed the measured ones by 13% in the median and were mostly too high, most of all in the magnets Fe and FeSn, at 1.7 and 2.6 times the measured."}, "notes": ["BoltzTraP2 interpolated the bands from 385 irreducible k-points. The sums over the Fermi surface are at 300 K, without spin–orbit coupling. The plasma frequency is Drude's, unscreened. All electrons are taken to have one mean free path λ, which isn't calculated. Correlations that make electrons heavier are left out.", "These are the figures of the magnetic order that is given, and can change much with that order."], "caution": "The crystal's structure or ground state is in some doubt; see the notes after the results.", "structure": {"cell": {"a": 5.033, "b": 12.637, "c": 7.417}, "sites": [["Ti", "4d", 0, 0.1147, 0], ["Ti", "8f", 0.2503, 0.1664, 0.3871], ["Mo", "2a", 0, 0, 0.6351], ["Mo", "2b", 0.5, 0, 0.1537], ["Mo", "4e", 0.5, 0.1315, 0.7569], ["Si", "2a", 0, 0, 0.2836], ["Si", "2b", 0.5, 0, 0.501], ["Si", "4d", 0, 0.199, 0.6863], ["Si", "4e", 0.5, 0.1936, 0.0804]], "relaxed_in": "r²SCAN", "starting_structure": "a calculated one from the Materials Project"}, "values": {"plasma_frequency_eV": 2.01, "rms_fermi_velocity_1e5_m_per_s": 2.02, "resistivity_times_mean_free_path_1e-16_ohm_m2": 27.2, "lowest_plasma_frequency_eV": 1.63, "highest_plasma_frequency_eV": 2.58, "resistivity_times_mean_free_path_along_best_axis_1e-16_ohm_m2": 17.7, "resistivity_times_mean_free_path_along_worst_axis_1e-16_ohm_m2": 39.9, "spin_polarisation_of_current_percent": 6}, "ground_state": {"method": "r²SCAN", "program": "dft", "energy_above_hull_meV_per_atom": 93, "magnetic_order": "ferromagnetic", "kind_of_order_is_decided_in_this_method": false}, "notes_on_the_results": {"notes": ["The plasma frequency is 2.58 eV along a, 1.67 along c and 1.63 along b, with a root mean square of 2.01.", "The resistivity times λ is 17.7 × 10⁻¹⁶ Ω m² along a, 34.8 along b and 39.9 along c, with a harmonic mean of 27.2.", "The mean plasma frequency is 1.46 eV for the majority spin and 1.38 eV for the minority spin, which add in squares. In these sums the two spins have 0.28 and 0.28 states per eV and atom, with root-mean-square velocities of 2.09 and 1.95 × 10⁵ m/s. With one relaxation time, the current's spin polarisation is 6%, in favour of the majority spin.", "The remaining notes are on the crystal's structure and ground state.", "The magnetic order is undecided, since a rougher run with opposed spins, which are slight within the atomic spheres, ended near or below parallel spins and wasn't followed up. DFT often gives a metal weak moments that the real one lacks, so this one's may not be real."]}, "run_times": {"this_property": ["r²SCAN single point with band energies, 5 runs (16 atoms, 384 k-points, spin-polarised): from 51 s (bands at 64 k-points) to 1.7 min (bands at 320 k-points) on 16 vCPUs (AMD EPYC), summing to 7.0 min.", "BoltzTraP2, band interpolation and Boltzmann transport, 3 runs (16 atoms): from 6 s (17 bands, 162 irreducible k-points) to 9 s (18 bands, 385 irreducible k-points) on 4 vCPUs (AMD EPYC), summing to 22 s.", "Together these used 1.9 vCPU-hours."]}}